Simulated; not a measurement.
{"formula": "Y5Sn3", "space_group": "I4/mcm", "property": "plasma frequency and Fermi velocity", "method": {"name": "r²SCAN", "program": "The DFT code and BoltzTraP2 26.3.1", "known_error": "In our tests on 28 metals, its plasma frequencies missed the measured ones by 13% in the median and were mostly too high, most of all in the magnets Fe and FeSn, at 1.7 and 2.6 times the measured."}, "notes": ["BoltzTraP2 interpolated the bands from 134 irreducible k-points. The sums over the Fermi surface are at 300 K, without spin–orbit coupling. The plasma frequency is Drude's, unscreened. All electrons are taken to have one mean free path λ, which isn't calculated. Correlations that make electrons heavier are left out.", "These are the figures of the magnetic order that is given, and can change much with that order.", "The remaining notes are on the crystal's structure and ground state.", "r²SCAN can give a metal moments that are too large, or that the real one lacks, and can choose the wrong order."], "structure": {"cell": {"a": 12.03, "c": 6.253}, "sites": [["Y", "4b", 0, 0.5, 0.25], ["Y", "16k", 0.0803, 0.2169, 0], ["Sn", "4a", 0, 0, 0.25], ["Sn", "8h", 0.1609, 0.6609, 0]], "relaxed_in": "r²SCAN", "starting_structure": "a guess, made by putting other elements into another crystal's structure, and relaxing or resizing it with learned potentials"}, "values": {"plasma_frequency_eV": 1.93, "rms_fermi_velocity_1e5_m_per_s": 2.81, "resistivity_times_mean_free_path_1e-16_ohm_m2": 44.2, "lowest_plasma_frequency_eV": 1.22, "highest_plasma_frequency_eV": 2.86, "resistivity_times_mean_free_path_along_best_axis_1e-16_ohm_m2": 23.4, "resistivity_times_mean_free_path_along_worst_axis_1e-16_ohm_m2": 79.6, "spin_polarisation_of_current_percent": -18}, "ground_state": {"method": "r²SCAN", "program": "dft", "energy_above_hull_meV_per_atom": 48, "magnetic_order": "ferromagnetic"}, "notes_on_the_results": {"notes": ["The plasma frequency is 1.22 eV in the ab plane and 2.86 along c, with a root mean square of 1.93.", "The resistivity times λ is 79.6 × 10⁻¹⁶ Ω m² in the ab plane and 23.4 along c, with a harmonic mean of 44.2.", "The mean plasma frequency is 1.24 eV for the majority spin and 1.48 eV for the minority spin, which add in squares. In these sums the two spins have 0.34 and 0.17 states per eV and atom, with root-mean-square velocities of 2.20 and 3.76 × 10⁵ m/s. With one relaxation time, the current's spin polarisation is 18%, in favour of the minority spin.", "The remaining notes are on the crystal's structure and ground state.", "The crystal lies 48 meV per atom above another structure of this formula, a measured one (COD 1527516) in space group P6_3/mcm."]}, "run_times": {"this_property": ["r²SCAN single point with band energies, 5 runs (16 atoms, 192 k-points, spin-polarised): from 24 s (bands at 134 k-points) to 3.9 min (bands at 320 k-points) on 16 vCPUs, summing to 8.1 min.", "BoltzTraP2, band interpolation and Boltzmann transport, 3 runs (16 atoms): from 3 s (12 bands, 26 irreducible k-points) to 4 s (13 bands, 134 irreducible k-points) on 4 vCPUs (AMD EPYC), summing to 11 s.", "Together these used 2.2 vCPU-hours."]}}